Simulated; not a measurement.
{"formula": "Zr3TiC2Sb2", "space_group": "P3m1", "property": "orbital make-up of the electronic states", "method": {"name": "r²SCAN, with Löwdin's projections of the states", "program": "our DFT code", "known_error": "In our tests on 61 crystals, our DFT code and VASP agreed within 0.05 eV on a centre and 1 point on a share nine times in ten, but another choice of orbitals often changes a share by 10 to 60% of itself, and typically moves a centre by 0.1 eV, or by 0.3 for an early metal's d and 0.7 for a metal's p."}, "notes": ["Our DFT code projects the states on free atoms' orbitals, made orthogonal by Löwdin's method, and our own script averages over energy, so counts and shares are approximate.", "A shell's centre is the mean energy of the middle 80% of its filled states, over all its element's atoms, and its marks are the means around their 10% and 90% points. Its count includes its share of the bonds, so a formally empty shell has one too.", "Energies are from the Fermi level, and states are counted down to −17 eV. A shell may have gaps between its marks, so its centre is a mean and needn't be a level. Weight in a distant band can pull a mark far out, and the centre too.", "Densities of states are of both spins, and are converged to about 5%, except beside narrow peaks and in dips. Those at the Fermi level are averaged over about 0.1 eV, so beside a steep edge they take in its tail.", "The rest of the states lies in shells that aren't named, such as most elements' outer s, or in no orbital, as between the atoms. Most metals' empty p shells aren't projected on, so their neighbours' counts and shares take in part of that weight.", "These states are calculated without spin–orbit coupling, which would split Sb 5p."], "values": {"filled_shells": {"Zr 4d": {"electrons_per_atom": 3.0, "centre_eV": null, "lower_mark_eV": null, "upper_mark_eV": -0.5}, "Ti 3d": {"electrons_per_atom": 2.8, "centre_eV": -2.31, "lower_mark_eV": null, "upper_mark_eV": -0.3}, "C 2p": {"electrons_per_atom": 3.3, "centre_eV": -3.35, "lower_mark_eV": -4.7, "upper_mark_eV": -2.5}, "Sb 5s": {"electrons_per_atom": 1.6, "centre_eV": -9.9, "lower_mark_eV": -11.7, "upper_mark_eV": -6.1}, "Sb 5p": {"electrons_per_atom": 3.5, "centre_eV": -3.42, "lower_mark_eV": -6.2, "upper_mark_eV": -0.9}}, "states_at_the_fermi_level_per_eV_per_atom": 0.54, "mean_states_per_eV_per_atom_in_ranges_from_the_fermi_level": {"−1.5 to 0 eV": 0.39, "−0.3 to 0 eV": 0.57, "0 to 0.3 eV": 0.5, "0 to 1.5 eV": 0.5}, "shares_at_the_fermi_level_percent": {"Zr 4d": 41, "Sb 5p": 26, "Ti 3d": 24, "C 2p": 4, "Sb 5s": 1, "the rest": 3}, "states_at_the_fermi_level_per_eV_per_atom_of_its_element": {"Zr 4d": 0.59, "Ti 3d": 1.04, "C 2p": 0.095, "Sb 5s": 0.025, "Sb 5p": 0.56}}, "structure": {"cell": {"a": 3.407, "c": 13.725}, "sites": [["Zr", "1a", 0, 0, 0], ["Zr", "1a", 0, 0, 0.3346], ["Zr", "1b", "1/3", "2/3", 0.5144], ["Ti", "1b", "1/3", "2/3", 0.8335], ["C", "1c", "2/3", "1/3", 0.4245], ["C", "1c", "2/3", "1/3", 0.9095], ["Sb", "1a", 0, 0, 0.6816], ["Sb", "1b", "1/3", "2/3", 0.1673]], "relaxed_in": "r²SCAN", "starting_structure": "a calculated one from the Open Quantum Materials Database"}, "ground_state": {"method": "r²SCAN", "program": "our DFT code", "energy_above_hull_meV_per_atom": 55, "magnetic_order": "none"}, "notes_on_the_results": {"notes": ["Part of Zr 4d lies far down, among the s bands, which pull its lower mark down to −8.1 eV, and can pull its centre too, which comes out at −2.92 eV, so neither is given as a value.", "Part of Ti 3d lies far down, among the s bands, which pull its lower mark down to −6.3 eV, so that isn't given as a value.", "Within 1.5 eV of the Fermi level the density of states, per eV and atom and averaged over about 0.1 eV, is highest (0.69) at +1.45 eV. Within 1.5 eV of the Fermi level it is lowest (0.24) at −1.15 eV."]}, "run_times": {"this_property": ["Our DFT code, r²SCAN single point with density of states (8 atoms, 432 k-points, 2,420-point k-mesh for the density of states): 23 s on 16 vCPUs (AMD EPYC)."]}}